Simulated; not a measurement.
{"formula": "PbMnIn4S8", "space_group": "R3m", "property": "magnetic ground state among collinear orders", "method": {"name": "r²SCAN", "program": "dft", "known_error": "On metals of V to Ni other than oxides and halides in our tests, it told rightly whether a magnet has a net moment or is an antiferromagnet in 82 of 96, made strong magnets' net moments 14% too large on average, and gave moments to 13 of 22 that have no magnetic order. Its competing phases and elements may have used any of our builds. Put on one zero, their energies agreed within 0.13 meV per atom in nine of ten, but about one magnetic run in fifty ended in another state."}, "notes": ["The moments are spins alone, and a site's is that within a sphere whose radius is about 0.4 of its atom's shortest bond.", "The values with spin–orbit coupling rest on a further run, with no atom moved and the spins started along c. All the others leave it out.", "Plain r²SCAN's moments in the antiferromagnetic metals that we tested were about right where the measured ones are large, but 1 to 2 μB too high where those are about 2 μB or less. Plain r²SCAN also gives moments, small or large, to many metals that have no magnetic order.", "Without a U, r²SCAN can turn an insulating sulfide or selenide with moments into a metal, as r²SCAN did GaV₄S₈ in our tests, though most such metals had no gap in HSE06 either."], "caution": "Some of these results are doubtful; see the notes after them.", "values": {"magnetic_order": "antiferromagnetic", "kind_of_order_is_decided_in_this_method": true, "net_moment_μB_per_formula_unit": 0.0, "site_moments_μB": {"Mn": [4.23, -4.23]}, "with_spin_orbit": {"sizes_of_spin_moments_μB": {"Mn": 4.23}}, "without_it_on_the_same_k_points": {"sizes_of_spin_moments_μB": {"Mn": 4.23}}, "list_of_orders": [{"order": "the ground state's order (spins opposed in all of the Mn–Mn pairs at 7.66 Å)", "energy_meV_per_magnetic_atom": -3.6}, {"order": "parallel spins", "energy_meV_per_magnetic_atom": 0}, {"order": "spins opposed in 2/3 of the Mn–Mn pairs at 7.66 Å", "energy_meV_per_magnetic_atom": 6.6}, {"order": "spins opposed in 1/3 of the Mn–Mn pairs at 7.66 Å", "energy_meV_per_magnetic_atom": 10.6}]}, "structure": {"cell": {"a": 7.95, "c": 18.405}, "sites": [["Pb", "3a", 0, 0, 0], ["Mn", "3a", 0, 0, 0.3968], ["In", "3a", 0, 0, 0.7757], ["In", "9b", 0.1612, 0.8388, 0.2288], ["S", "3a", 0, 0, 0.1491], ["S", "3a", 0, 0, 0.6379], ["S", "9b", 0.155, 0.845, 0.4838], ["S", "9b", 0.1942, 0.8058, 0.9781]], "relaxed_in": "r²SCAN", "starting_structure": "a calculated one from the Alexandria database"}, "ground_state": {"method": "r²SCAN", "program": "dft", "energy_above_hull_meV_per_atom": 85}, "notes_on_the_results": {"notes": ["By their coarse meshes of k-points, the list's energies can be several meV off.", "Spins are opposed in all of the Mn–Mn pairs at 7.66 Å and in none at 7.95 Å. The spins form alternating (001) layers, 6.1 Å apart. With its spins parallel, the net moment is 4.88 μB per formula unit, which counts the spin outside the spheres too.", "This is the lowest state found from four collinear starts. The list's distances and energies, per Mn, are from rougher runs with fewer k-points, on the structure relaxed from parallel spins. With the full k-points, and relaxed only where that promised a gain, this state lies 4.6 meV per Mn below parallel spins. Relaxing this order promised next to no gain, so its structure is the one to which the parallel start relaxed."]}}